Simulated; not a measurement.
{"material": "monolayer SnSe₂ on PdTe₂", "family": "contacts to monolayer semiconductors", "design": {"channel": "SnSe2", "contact": "PdTe2", "face": null}, "system": "monolayer SnSe₂ on PdTe₂", "channel": "SnSe₂", "contact": "PdTe₂", "contact_structure": "1T", "contact_face": "(0001)", "method": "One unstrained sheet on a slab of the contact, relaxed in r²SCAN+rVV10 by our DFT code, with 0.1 eV of Gaussian smearing, from a structure that the learned potential PET-MAD had chosen and relaxed. The free sheet's HSE06 band edges, with spin–orbit shifts from r²SCAN in VASP, are placed by the electrostatic potential at the sheet's innermost atoms. The values are the cells' weighted mean.", "check_against_measurements": {"summary": "Against published spectra of 18 monolayers on clean conductors (such as those of Bruix et al.), hole barriers were 0.20 eV off (root mean square, and 0.64 at worst), and the change from one channel to another 0.13 eV off, while three monolayer transistors' electron barriers (Xing et al. and Liu et al.) were 0.16 to 0.63 eV under the calculated ones. The change from one contact to another is much less sure: in those spectra it was 0.23 eV off, no better than predicting no change (0.20), and in devices, mostly of thicker flakes that were calculated as one sheet, it was 0.34 eV off against 0.42, a gain that rests on one laboratory's series, with only 5 of 14 large calculated changes measured at half their size or more. One more measured contact gave no result, as its relaxation didn't settle. A later comparison, with one spectrum each of MoSSe, WSSe, PtTe₂, phosphorene, arsenene and PbI₂ (such as that of Sakano et al.), was worse: their hole barriers were 0.38 eV off (0.73 for phosphorene), and a change of channel 0.41 eV, against 0.73 for predicting none. Beyond those, only the dichalcogenides of Mo and W, PtSe₂, InSe and GaSe were compared. The other properties, the metallic compounds and most of the other contacts weren't.", "properties": {"electron barrier": {"bar": "missed, with an error of 0.23 eV in a change of contact in spectra, against 0.20 for predicting no change, though it met the bar in devices and, over all the spectra, for a change of channel", "least_change_taken_as_resolved": "0.45 eV"}, "hole barrier": {"bar": "missed, with an error of 0.23 eV in a change of contact in spectra, against 0.20 for predicting no change, though it met the bar in devices and, over all the spectra, for a change of channel", "least_change_taken_as_resolved": "0.45 eV"}}, "failed": {"a barrier's change between two contacts, against spectra": "an error in a change of 0.23 eV, against a bar of 0.40 and 0.20 for predicting no change, though it beat that against devices"}}, "limits": "This is an ideal, clean and static contact to an undoped sheet, unlike a metal that is evaporated straight onto one. The free sheet's edges are moved rigidly, which leaves out the contact's screening of the gap and the mixing of their states. Barriers read from transistors can be far lower. Only pure Fe, Co and Ni have spin, and no charge density wave is looked for, though a contact's free top layer can relax into one. The sheet can shift one thin slab's work function by up to about 0.3 eV.", "definitions": "The electron barrier is the sheet's conduction edge less the Fermi level, and the hole barrier the Fermi level less its valence edge. The spacing is between the two facing planes of atoms. The work of separation parts the two without letting either relax.", "free_sheet": {"structure": "1T", "lattice_A": [3.816, 3.816], "ionisation_energy_eV": 6.482, "electron_affinity_eV": 5.047}, "values": {"electron_barrier_eV": 0.211, "hole_barrier_eV": 1.224, "work_function_of_slab_underside_eV": 4.798, "vacuum_level_change_on_adding_sheet_eV": 0.465, "rigid_work_of_separation_J_per_m2": 0.282, "spacing_between_outer_planes_A": 3.315}, "cells": [{"contact_thickness": "2 layers", "contact_strains": [-0.0193, -0.0193], "area_A2": 163.96, "weight": 1, "values": {"electron_barrier_eV": 0.211, "hole_barrier_eV": 1.224, "work_function_of_slab_underside_eV": 4.798, "vacuum_level_change_on_adding_sheet_eV": 0.465, "rigid_work_of_separation_J_per_m2": 0.282, "spacing_between_outer_planes_A": 3.315}, "largest_force_eV_per_A": 0.005, "structure_from_learned_potential": {"cell_A": [[-3.816, 13.22, 0.0], [-9.54, -9.915, 0.0], [0.0, 0.0, 28.861]], "symbols": ["Sn", "Se", "Se", "Sn", "Se", "Se", "Sn", "Se", "Se", "Sn", "Se", "Se", "Sn", "Se", "Se", "Sn", "Se", "Se", "Sn", "Se", "Se", "Sn", "Se", "Se", "Sn", "Se", "Se", "Sn", "Se", "Se", "Sn", "Se", "Se", "Sn", "Se", "Se", "Sn", "Se", "Se", "Te", "Te", "Te", "Te", "Te", "Te", "Te", "Te", "Te", "Te", "Te", "Te", "Pd", "Pd", "Pd", "Pd", "Pd", "Pd", "Pd", "Pd", "Pd", "Pd", "Pd", "Pd", "Te", "Te", "Te", "Te", "Te", "Te", "Te", "Te", "Te", "Te", "Te", "Te", "Te", "Te", "Te", "Te", "Te", "Te", "Te", "Te", "Te", "Te", "Te", "Te", "Pd", "Pd", "Pd", "Pd", "Pd", "Pd", "Pd", "Pd", "Pd", "Pd", "Pd", "Pd", "Te", "Te", "Te", "Te", "Te", "Te", "Te", "Te", "Te", "Te", "Te", "Te"], "positions_A": [[-20.815, -3.149, 20.257], [-20.81, -0.957, 21.862], [-18.932, -2.039, 18.683], [-22.71, 0.174, 20.302], [-22.715, 2.39, 21.835], [-20.776, 1.264, 18.731], [-24.602, 3.483, 20.217], [-24.613, 5.679, 21.773], [-22.661, 4.569, 18.638], [-18.884, 0.148, 20.327], [-18.862, 2.377, 21.851], [-16.997, 1.218, 18.671], [-20.777, 3.476, 20.286], [-20.782, 5.696, 21.795], [-18.856, 4.536, 18.648], [-22.704, 6.777, 20.202], [-22.702, 8.956, 21.795], [-20.799, 7.863, 18.605], [-16.961, 3.451, 20.24], [-16.974, 5.678, 21.783], [-15.074, 4.559, 18.61], [-18.876, 6.771, 20.201], [-18.882, 8.967, 21.772], [-16.973, 7.885, 18.598], [-20.8, 10.062, 20.221], [-20.771, 12.248, 21.821], [-18.909, 11.166, 18.611], [-13.163, 3.461, 20.185], [-13.184, 5.657, 21.788], [-11.27, 4.586, 18.613], [-15.078, 6.771, 20.21], [-15.104, 8.973, 21.803], [-13.176, 7.92, 18.667], [-16.978, 10.081, 20.199], [-16.979, 12.274, 21.779], [-15.043, 11.211, 18.645], [-18.876, 13.366, 20.217], [-18.868, 15.576, 21.784], [-16.974, 14.475, 18.602], [0.015, 0.007, 15.325], [-1.897, 6.58, 15.344], [-2.846, 2.75, 15.359], [-3.816, -1.052, 15.309], [-4.736, -4.925, 15.314], [-4.766, 9.4, 15.34], [-5.717, 5.521, 15.389], [-6.722, 1.654, 15.341], [-7.64, -2.214, 15.276], [-8.535, -6.089, 15.31], [-9.534, 4.392, 15.337], [-10.53, 0.532, 15.316], [-2.212, 0.576, 13.903], [-4.137, 7.165, 13.956], [-5.088, 3.312, 13.97], [-6.051, -0.533, 13.9], [-6.973, -4.414, 13.887], [-6.986, 9.948, 13.903], [-7.932, 6.057, 13.943], [-8.921, 2.191, 13.907], [-9.878, -1.668, 13.898], [-10.792, -5.521, 13.928], [-11.741, 4.943, 13.889], [-12.732, 1.11, 13.889], [-5.406, 11.598, 12.493], [-3.495, 4.959, 12.574], [-4.452, 1.13, 12.537], [-5.399, -2.733, 12.505], [-10.143, 6.598, 12.512], [-6.353, 7.723, 12.55], [-7.308, 3.852, 12.556], [-8.287, -0.007, 12.508], [-9.214, -3.869, 12.514], [-10.151, -7.706, 12.506], [-11.131, 2.743, 12.485], [-12.106, -1.106, 12.519], [0.0, 0.0, 9.822], [-1.908, 6.61, 9.822], [-2.862, 2.754, 9.822], [-3.816, -1.102, 9.822], [-4.77, -4.957, 9.822], [-4.77, 9.364, 9.822], [-5.724, 5.508, 9.822], [-6.678, 1.652, 9.822], [-7.632, -2.203, 9.822], [-8.586, -6.059, 9.822], [-9.54, 4.407, 9.822], [-10.494, 0.551, 9.822], [-2.226, 0.551, 8.428], [-4.134, 7.161, 8.428], [-5.088, 3.305, 8.428], [-6.042, -0.551, 8.428], [-6.996, -4.407, 8.428], [-6.996, 9.915, 8.428], [-7.95, 6.059, 8.428], [-8.904, 2.203, 8.428], [-9.858, -1.652, 8.428], [-10.812, -5.508, 8.428], [-11.767, 4.957, 8.428], [-12.721, 1.102, 8.428], [-5.406, 11.567, 7.0], [-3.498, 4.957, 7.0], [-4.452, 1.102, 7.0], [-5.406, -2.754, 7.0], [-10.176, 6.61, 7.0], [-6.36, 7.712, 7.0], [-7.314, 3.856, 7.0], [-8.268, 0.0, 7.0], [-9.222, -3.856, 7.0], [-10.176, -7.712, 7.0], [-11.13, 2.754, 7.0], [-12.085, -1.102, 7.0]]}, "structure_after_dft": {"cell_A": [[-3.816, 13.22, 0.0], [-9.54, -9.915, 0.0], [0.0, 0.0, 28.861]], "symbols": ["Sn", "Se", "Se", "Sn", "Se", "Se", "Sn", "Se", "Se", "Sn", "Se", "Se", "Sn", "Se", "Se", "Sn", "Se", "Se", "Sn", "Se", "Se", "Sn", "Se", "Se", "Sn", "Se", "Se", "Sn", "Se", "Se", "Sn", "Se", "Se", "Sn", "Se", "Se", "Sn", "Se", "Se", "Te", "Te", "Te", "Te", "Te", "Te", "Te", "Te", "Te", "Te", "Te", "Te", "Pd", "Pd", "Pd", "Pd", "Pd", "Pd", "Pd", "Pd", "Pd", "Pd", "Pd", "Pd", "Te", "Te", "Te", "Te", "Te", "Te", "Te", "Te", "Te", "Te", "Te", "Te", "Te", "Te", "Te", "Te", "Te", "Te", "Te", "Te", "Te", "Te", "Te", "Te", "Pd", "Pd", "Pd", "Pd", "Pd", "Pd", "Pd", "Pd", "Pd", "Pd", "Pd", "Pd", "Te", "Te", "Te", "Te", "Te", "Te", "Te", "Te", "Te", "Te", "Te", "Te"], "positions_A": [[-20.813, -3.146, 20.2], [-20.81, -0.959, 21.815], [-18.928, -2.036, 18.631], [-22.709, 0.173, 20.245], [-22.719, 2.393, 21.785], [-20.773, 1.265, 18.677], [-24.602, 3.48, 20.153], [-24.612, 5.682, 21.71], [-22.655, 4.569, 18.578], [-18.884, 0.151, 20.274], [-18.861, 2.384, 21.805], [-16.999, 1.215, 18.618], [-20.78, 3.478, 20.231], [-20.784, 5.704, 21.743], [-18.859, 4.539, 18.593], [-22.703, 6.781, 20.136], [-22.698, 8.955, 21.742], [-20.795, 7.872, 18.547], [-16.966, 3.455, 20.183], [-16.976, 5.683, 21.731], [-15.081, 4.558, 18.548], [-18.88, 6.774, 20.142], [-18.879, 8.967, 21.723], [-16.976, 7.883, 18.541], [-20.798, 10.066, 20.168], [-20.762, 12.248, 21.774], [-18.903, 11.161, 18.556], [-13.165, 3.462, 20.117], [-13.186, 5.654, 21.729], [-11.269, 4.592, 18.55], [-15.082, 6.772, 20.15], [-15.107, 8.969, 21.753], [-13.177, 7.921, 18.61], [-16.978, 10.078, 20.144], [-16.976, 12.274, 21.725], [-15.04, 11.202, 18.588], [-18.876, 13.366, 20.157], [-18.864, 15.578, 21.726], [-16.972, 14.469, 18.539], [0.011, 0.004, 15.271], [-1.901, 6.584, 15.276], [-2.849, 2.743, 15.291], [-3.818, -1.062, 15.248], [-4.743, -4.931, 15.249], [-4.767, 9.4, 15.278], [-5.723, 5.518, 15.31], [-6.723, 1.651, 15.273], [-7.646, -2.215, 15.221], [-8.548, -6.093, 15.253], [-9.544, 4.392, 15.276], [-10.532, 0.537, 15.261], [-2.214, 0.565, 13.837], [-4.138, 7.166, 13.88], [-5.091, 3.307, 13.889], [-6.052, -0.539, 13.833], [-6.984, -4.416, 13.824], [-6.987, 9.939, 13.835], [-7.942, 6.055, 13.868], [-8.925, 2.194, 13.841], [-9.878, -1.662, 13.832], [-10.801, -5.523, 13.858], [-11.753, 4.941, 13.826], [-12.73, 1.11, 13.826], [-5.405, 11.588, 12.442], [-3.499, 4.957, 12.514], [-4.45, 1.119, 12.48], [-5.401, -2.744, 12.454], [-10.158, 6.595, 12.459], [-6.357, 7.716, 12.492], [-7.314, 3.848, 12.497], [-8.286, -0.004, 12.456], [-9.223, -3.868, 12.463], [-10.16, -7.712, 12.453], [-11.135, 2.744, 12.436], [-12.104, -1.103, 12.465], [0.0, 0.0, 9.936], [-1.908, 6.61, 9.936], [-2.862, 2.754, 9.936], [-3.816, -1.102, 9.936], [-4.77, -4.957, 9.936], [-4.77, 9.364, 9.936], [-5.724, 5.508, 9.936], [-6.678, 1.652, 9.936], [-7.632, -2.203, 9.936], [-8.586, -6.059, 9.936], [-9.54, 4.407, 9.936], [-10.494, 0.551, 9.936], [-2.226, 0.551, 8.557], [-4.134, 7.161, 8.557], [-5.088, 3.305, 8.557], [-6.042, -0.551, 8.557], [-6.996, -4.407, 8.557], [-6.996, 9.915, 8.557], [-7.95, 6.059, 8.557], [-8.904, 2.203, 8.557], [-9.858, -1.652, 8.557], [-10.812, -5.508, 8.557], [-11.767, 4.957, 8.557], [-12.721, 1.102, 8.557], [-5.406, 11.567, 7.131], [-3.498, 4.957, 7.131], [-4.452, 1.102, 7.131], [-5.406, -2.754, 7.131], [-10.176, 6.61, 7.131], [-6.36, 7.712, 7.131], [-7.314, 3.856, 7.131], [-8.268, 0.0, 7.131], [-9.222, -3.856, 7.131], [-10.176, -7.712, 7.131], [-11.13, 2.754, 7.131], [-12.085, -1.102, 7.131]]}}], "notes_on_the_results": {"notes": ["in the slab's own method the sheet's conduction edge lies at +0.02 eV from the Fermi level, so with 0.1 eV of smearing electrons enter that band and hold the Fermi level there; the electron barrier uses HSE06's edge with its spin–orbit shift, which lies at +0.19 eV from that one"]}, "run_times": ["starting structure from the learned potential PET-MAD (111 atoms): 39 s on 16 vCPUs (AMD EPYC).", "r²SCAN+rVV10 relaxation in our DFT code (111 atoms): 1,575 s on 60 vCPUs (Intel Xeon).", "r²SCAN+rVV10 single point in our DFT code (111 atoms): 504 s on 60 vCPUs (AMD EPYC).", "r²SCAN+rVV10 single points on the whole and its two parts in our DFT code (111 atoms): 533 s on 60 vCPUs (Intel Xeon)."]}